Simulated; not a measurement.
{"formula": "BaCu6Ge2S8", "space_group": "Pbcm", "property": "point defect", "of": {"defect": "Ba vacancy"}, "method": {"name": "HSE06 supercell at one k-point, with the atoms held where r²SCAN left them after a search in PBEsol, and corrected for its size", "program": "VASP 6.6.1, with our DFT code for the band gap and the permittivities, and pydefect 0.10.1 for the correction"}, "notes": ["Charges from +2 to −2 were calculated, in a supercell of 136 atoms whose images lie 12.2 Å apart. There, at one mean-value k-point, away from Γ, VASP relaxed 25 defect structures with PBEsol, and then, with r²SCAN, the best at each charge that the defect held. A relaxation stops, often at its first step in the second functional, once it is predicted to gain under 4 meV more in the first or 8 meV in the second, and that gain is counted. One that runs out of steps may have up to 50 meV left. The size correction (after Kumagai and Oba) uses a static permittivity of 11.2 to 12.6 by axis.", "At a charge of 0 or above, the vacancy's holes can bond the anions around it in many ways. So further starting structures brought those anions together, or moved one towards the empty site. The most promising new structures, if any, were also relaxed in r²SCAN, and count where it finds them clearly lower. A still lower one isn't ruled out.", "The remaining notes are on the crystal's structure and ground state.", "r²SCAN puts Cu's and Ag's filled d levels too high, so such a compound's gap is typically 0.6 to 1.1 eV too narrow, and can close."], "caution": "Some of these results are doubtful; see the notes after them.", "values": {"host_band_gap_eV": 2.09, "stable_charges": [0, -1, -2], "further_charges_may_be_stable": true, "transition_levels": [{"charges": "0/-1", "above_valence_band_eV": null, "below_conduction_band_eV": null}, {"charges": "-1/-2", "above_valence_band_eV": null, "below_conduction_band_eV": null}]}, "structure": {"cell": {"a": 6.109, "b": 11.979, "c": 17.485}, "sites": [["Ba", "4d", 0.0693, 0.2281, 0.25], ["Cu", "8e", 0.0517, 0.0042, 0.6285], ["Cu", "8e", 0.4424, 0.5926, 0.5469], ["Cu", "8e", 0.4924, 0.2059, 0.1247], ["Ge", "4c", 0.0082, 0.25, 0], ["Ge", "4d", 0.4566, 0.9573, 0.25], ["S", "4d", 0.1903, 0.4962, 0.25], ["S", "4d", 0.4219, 0.7716, 0.25], ["S", "8e", 0.2251, 0.63, 0.0556], ["S", "8e", 0.2285, 0.1656, 0.584], ["S", "8e", 0.3128, 0.0269, 0.1404]], "relaxed_in": "r²SCAN", "starting_structure": "a calculated one from the Materials Project"}, "ground_state": {"method": "r²SCAN", "program": "our DFT code", "energy_above_hull_meV_per_atom": 24, "magnetic_order": "none"}, "notes_on_the_results": {"notes": ["VASP then ran HSE06 on two of the defect's structures and on the perfect cell, with the atoms held. Those are the states that were stable in r²SCAN or might become so, and the hybrid hasn't tested any other charge. The valence-band top is the perfect cell's highest level, moved by r²SCAN's step from its k-point to the true top, and the gap of 2.1 eV is HSE06's by our DFT code.", "A carrier is widely spread in the hybrid. In so small a cell its exchange with itself and the size correction then make its level too deep, so that isn't settled. In our tests such acceptors came out 0.15 to 0.35 eV deeper than measured.", "As the Fermi level rises through the gap, the defect's charge goes from 0 to −1, then −2. (0/−1) isn't settled: at a charge of 0, a further hole may well be held like the one before it, but this method can't show by how much. (−1/−2) isn't settled, and came out 0.37 eV above the valence-band top and 1.72 eV below the conduction-band bottom. It isn't known whether the defect can turn positive.", "Counting from the valence-band top, the study from r²SCAN's energies, in the same gap, has (0/−1) not settled; (−1/−2) not settled. Not all of that study's levels are settled.", "At a charge of −2, its 8 nearest S (at first 3.05 to 3.42 Å away) move by up to 0.1 Å outwards and 0.2 Å inwards, and its 4 nearest Cu (at first 3.40 to 3.58 Å away) move about 0.15 Å inwards. At a charge of −1, with one unpaired electron, its 8 nearest S (at first 3.05 to 3.42 Å away) move by up to 0.1 Å outwards and 0.2 Å inwards, and its 4 nearest Cu (at first 3.40 to 3.58 Å away) move about 0.15 Å inwards.", "At a charge of −1 a carrier has a wide orbital, which in so small a cell gains up to 0.05 eV too much by exchange with itself, so it may be bound that much less."], "on_the_method": {"known_error": "This sort of defect wasn't checked systematically, but donors' levels deeper than 0.1 eV were 0.3 eV from measured ones on average, and anion vacancies' 0.5 eV."}}, "run_times": {"this_property": ["Our DFT code, r²SCAN single point (68 atoms, 8 k-points): 21 s on 16 vCPUs (AMD EPYC).", "Our DFT code, HSE06 single point with band energies (68 atoms, 4 k-points, bands at 3 k-points): 11 min on 32 vCPUs (AMD EPYC).", "Our DFT code, r²SCAN single point with band energies (68 atoms, 20 k-points, bands at 4 k-points): 33 s on 16 vCPUs (AMD EPYC).", "Our DFT code, r²SCAN DFPT Γ-point phonons, permittivity and Born charges with their ground state (68 atoms, 24 k-points, further k-points of its own for the field's response): 22 min on 16 vCPUs (AMD EPYC).", "pydefect, finite-size charge corrections, 12 runs: 2 to 3 s each on 4 vCPUs, summing to 27 s.", "Its runs, timed or not, include those on the perfect crystal, and the semilocal search for the defect's structures."]}}